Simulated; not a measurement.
{"formula": "Ba2IrZn", "space_group": "Amm2", "property": "electric field gradients and quadrupole couplings", "method": {"name": "r²SCAN", "program": "dft", "known_error": "These runs use's own PAW data, which differ from the ground state's."}, "notes": ["The gradients are for atoms at rest. Vzz is the tensor's principal value of largest size. A coupling is the size of eQVzz/h, for the isotope's tabulated quadrupole moment Q (Stone, IAEA, INDC(NDS)-0833, 2021). A site's number counts its element's sites in the structure's order.", "Spin–orbit coupling is left out, which can move the gradients at and beside Ir. In our tests it moved some heavy elements' by next to nothing, and Bi's in Bi₂Se₃ by over half."], "caution": "Some of these results are doubtful; see the notes after them.", "values": {"sites": {"Ba1": {"Vzz_1e21_V_per_m2": 6.04, "asymmetry": 0.92, "isotope": "137Ba", "quadrupole_coupling_size_MHz": 34.5, "highest_NQR_line_MHz": 19.5}, "Ba2": {"Vzz_1e21_V_per_m2": -7.1, "asymmetry": 0.39, "isotope": "137Ba", "quadrupole_coupling_size_MHz": 40.5, "highest_NQR_line_MHz": 20.8}, "Ir": {"Vzz_1e21_V_per_m2": 16.9, "asymmetry": 0.7, "Vzz_axis": "along b", "isotope": "191Ir", "quadrupole_coupling_size_MHz": 334, "highest_NQR_line_MHz": 180}, "Zn": {"Vzz_1e21_V_per_m2": -8.7, "asymmetry": 0.36, "isotope": "67Zn", "quadrupole_coupling_size_MHz": 25.7, "highest_NQR_line_MHz": 7.52}}}, "structure": {"cell": {"a": 4.568, "b": 4.714, "c": 11.735}, "sites": [["Ba", "2a", 0, 0, 0], ["Ba", "2b", 0.5, 0, 0.2808], ["Ir", "2a", 0, 0, 0.6804], ["Zn", "2b", 0.5, 0, 0.5916]], "relaxed_in": "r²SCAN", "starting_structure": "a calculated one from the Alexandria database"}, "ground_state": {"method": "r²SCAN", "program": "dft", "energy_above_hull_meV_per_atom": 75, "magnetic_order": "none"}, "notes_on_the_results": {"notes": ["By Löwdin's projections in the DFT code, Ir's d orbitals hold 8.43 electrons, and dxy + dx²−y² − (dxz + dyz)/2 − dz² is −0.04, with z along the axis of Vzz. These counts move charge from anions to cations, so they compare only between sites with like neighbours, and to about 0.03 electron. A positive imbalance makes Vzz more positive, but uneven p orbitals, which aren't counted, often outweigh it.", "The gradient at Ir is less sure than the known error says.", "At Ba1, Ba2 and Zn, a coarser mesh of k-points may change the gradient by up to a quarter, or by 0.04 × 10²¹ V/m² where it is small.", "Where the asymmetry is near 1, Vzz's sign and axis say little.", "The remaining notes are on the crystal's structure and ground state.", "The crystal lies 75 meV per atom above another structure of this formula, one from OQMD in space group R3m."]}, "run_times": {"this_property": ["r²SCAN single point with electric field gradients (4 atoms, 8,208 k-points): 5.3 min on 4 vCPUs (Intel Xeon).", "r²SCAN single point with electric field gradients on a coarser k-mesh as a check (4 atoms, 3,240 k-points): 34 s on 4 vCPUs (Intel Xeon).", "r²SCAN single point (4 atoms, 1,600 k-points): 84 s on 4 vCPUs (Intel Xeon).", "Together these used 29 vCPU-minutes."]}}